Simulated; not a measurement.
{"series": "Wet etching by HF, with 2 further water molecules: M(OH)₃–OM(OH)₃", "what_changes": "the element M", "about": "These values are gathered from the members' own records, and the series may have further members that aren't given here. A pair of members is compared in the methods that have both. The methods disagree on it if two put it in opposite orders, each by more than any stated margin, and it's otherwise too close to tell if one is within that margin. Signs are counted likewise. A percentage is null where the mean size is within the margin. Agreement between methods doesn't show that they're right.", "quantities": [{"quantity": "the free-energy barrier at 25 °C, in kJ/mol, as the largest rise from the separate reactants, their complex or an intermediate", "methods_and_checks": ["Each cluster is a free molecule, whose name gives the bond that breaks after a dash, or as atoms 1 and 2 of its SMILES, and one step's rate isn't a film's etch rate. The functionals' values are def2-TZVPD single points by PySCF 2.15.1, in SMD water unless another continuum is named, on B3LYP-D4's structures, which a learned potential proposed, and with B3LYP-D4's vibrations. Any CCSD(T) is Psi4 1.11's DLPNO, with MP2's correction to the basis limit and ωB97M-V's solvation. The separate reactants are the cluster alone, and the etchant with its waters, each at 1 mol/L but for water, which is pure. Every method's barrier is along the path whose top is the lowest found by ωB97M-V, though it may start from a minimum beside that path, and every method's highest free energy is on that same path, which needn't be the lowest by the other methods. These calculations missed their check against measurements. ωB97M-V's barriers are 13 kJ/mol (17%) off on average for molecules in water, and order 49 of 53 clearly different pairs rightly, but its differences are about as far off as the measured ones are large. Against films' etch rates it's 27 kJ/mol (30%) off for Si, Ge and their compounds, and 44 (54%) too low for metals' oxides. It orders only 24 of 35 clear pairs of films rightly, and wrongly makes nitride faster than silica in dilute HF, and Ge slower than Si in H₂O₂.", {"for": ["Sn(OH)₃–OSn(OH)₃", "Ti(OH)₃–OTi(OH)₃", "Zr(OH)₃–OZr(OH)₃", "Hf(OH)₃–OHf(OH)₃"], "about": "A metal starts with at most four neighbours here, fewer than it has in many solids, and so may react far more easily than its film. Its levels include its uptake of water, which is taken to be fast, so they aren't like for like with a nonmetal's. It can take up only the case's own few waters, which it shares with any second metal, so it may still have too few."}], "members": [{"member": "Si(OH)₃–OSi(OH)₃", "note": "Associative.", "ωB97M-V": 57.1, "PBE0-D3(BJ)": 57.2, "r²SCAN-D4": 48.1, "LC-ωPBE-D3(BJ)": 60.8, "CCSD(T)": 69.3, "ωB97M-V in C-PCM": 65.2}, {"member": "Ge(OH)₃–OGe(OH)₃", "note": "Associative. Its record lists a doubt.", "ωB97M-V": 40.3, "PBE0-D3(BJ)": 40.3, "r²SCAN-D4": 27.9, "LC-ωPBE-D3(BJ)": 46.5, "ωB97M-V in C-PCM": 47.9}, {"member": "Sn(OH)₃–OSn(OH)₃", "note": "Binding first.", "ωB97M-V": 43.3, "PBE0-D3(BJ)": 39.5, "r²SCAN-D4": 42.9, "LC-ωPBE-D3(BJ)": 42.9, "ωB97M-V in C-PCM": 47.5}, {"member": "Ti(OH)₃–OTi(OH)₃", "note": "Binding first.", "ωB97M-V": 52.9, "PBE0-D3(BJ)": 57.7, "r²SCAN-D4": 57.1, "LC-ωPBE-D3(BJ)": 46.1, "ωB97M-V in C-PCM": 61.8}, {"member": "Zr(OH)₃–OZr(OH)₃", "note": "Binding first.", "ωB97M-V": 56.1, "PBE0-D3(BJ)": 49.0, "r²SCAN-D4": 49.4, "LC-ωPBE-D3(BJ)": 50.0, "ωB97M-V in C-PCM": 73.6}, {"member": "Hf(OH)₃–OHf(OH)₃", "note": "Binding first.", "ωB97M-V": 53.6, "PBE0-D3(BJ)": 44.3, "r²SCAN-D4": 47.0, "LC-ωPBE-D3(BJ)": 51.4, "ωB97M-V in C-PCM": 79.6}], "agreement": {"margin": 4.0, "all methods": {"on_each_member's_sign": {"agree": 6, "disagree": 0}, "on_each_pair's_order": {"agree": 4, "disagree": 6, "too_close_to_tell": 5}}, "PBE0-D3(BJ) against ωB97M-V": {"on_each_member's_sign": {"agree": 6, "disagree": 0}, "on_each_pair's_order": {"agree": 7, "disagree": 0, "too_close_to_tell": 8}, "mean_difference": -2.55, "mean_absolute_difference_as_percent_of_the_mean_size": 8.3, "mean_absolute_difference_in_changes_between_members_as_percent_of_their_mean_size": 77.9}, "r²SCAN-D4 against ωB97M-V": {"on_each_member's_sign": {"agree": 6, "disagree": 0}, "on_each_pair's_order": {"agree": 8, "disagree": 1, "too_close_to_tell": 6}, "mean_difference": -5.15, "mean_absolute_difference_as_percent_of_the_mean_size": 13.0, "mean_absolute_difference_in_changes_between_members_as_percent_of_their_mean_size": 88.5}, "LC-ωPBE-D3(BJ) against ωB97M-V": {"on_each_member's_sign": {"agree": 6, "disagree": 0}, "on_each_pair's_order": {"agree": 6, "disagree": 0, "too_close_to_tell": 9}, "mean_difference": -0.933, "mean_absolute_difference_as_percent_of_the_mean_size": 8.4, "mean_absolute_difference_in_changes_between_members_as_percent_of_their_mean_size": 78.1}, "ωB97M-V in C-PCM against ωB97M-V": {"on_each_member's_sign": {"agree": 6, "disagree": 0}, "on_each_pair's_order": {"agree": 8, "disagree": 0, "too_close_to_tell": 7}, "mean_difference": 12.0, "mean_absolute_difference_as_percent_of_the_mean_size": 23.8, "mean_absolute_difference_in_changes_between_members_as_percent_of_their_mean_size": 113.3}}}, {"quantity": "the path's highest free energy above the separate reactants at 25 °C, in kJ/mol", "methods_and_checks": ["Each cluster is a free molecule, whose name gives the bond that breaks after a dash, or as atoms 1 and 2 of its SMILES, and one step's rate isn't a film's etch rate. The functionals' values are def2-TZVPD single points by PySCF 2.15.1, in SMD water unless another continuum is named, on B3LYP-D4's structures, which a learned potential proposed, and with B3LYP-D4's vibrations. Any CCSD(T) is Psi4 1.11's DLPNO, with MP2's correction to the basis limit and ωB97M-V's solvation. The separate reactants are the cluster alone, and the etchant with its waters, each at 1 mol/L but for water, which is pure. Every method's barrier is along the path whose top is the lowest found by ωB97M-V, though it may start from a minimum beside that path, and every method's highest free energy is on that same path, which needn't be the lowest by the other methods. These calculations missed their check against measurements. ωB97M-V's barriers are 13 kJ/mol (17%) off on average for molecules in water, and order 49 of 53 clearly different pairs rightly, but its differences are about as far off as the measured ones are large. Against films' etch rates it's 27 kJ/mol (30%) off for Si, Ge and their compounds, and 44 (54%) too low for metals' oxides. It orders only 24 of 35 clear pairs of films rightly, and wrongly makes nitride faster than silica in dilute HF, and Ge slower than Si in H₂O₂.", {"for": ["Sn(OH)₃–OSn(OH)₃", "Ti(OH)₃–OTi(OH)₃", "Zr(OH)₃–OZr(OH)₃", "Hf(OH)₃–OHf(OH)₃"], "about": "A metal starts with at most four neighbours here, fewer than it has in many solids, and so may react far more easily than its film. Its levels include its uptake of water, which is taken to be fast, so they aren't like for like with a nonmetal's. It can take up only the case's own few waters, which it shares with any second metal, so it may still have too few."}], "members": [{"member": "Si(OH)₃–OSi(OH)₃", "ωB97M-V": 57.1, "PBE0-D3(BJ)": 57.2, "r²SCAN-D4": 47.2, "LC-ωPBE-D3(BJ)": 60.8, "CCSD(T)": 69.3, "ωB97M-V in C-PCM": 65.2}, {"member": "Ge(OH)₃–OGe(OH)₃", "ωB97M-V": 40.3, "PBE0-D3(BJ)": 40.3, "r²SCAN-D4": 27.9, "LC-ωPBE-D3(BJ)": 46.5, "ωB97M-V in C-PCM": 47.9}, {"member": "Sn(OH)₃–OSn(OH)₃", "ωB97M-V": -33.1, "PBE0-D3(BJ)": -20.6, "r²SCAN-D4": -43.2, "LC-ωPBE-D3(BJ)": -26.9, "ωB97M-V in C-PCM": -36.2}, {"member": "Ti(OH)₃–OTi(OH)₃", "ωB97M-V": 17.1, "PBE0-D3(BJ)": 33.6, "r²SCAN-D4": 19.7, "LC-ωPBE-D3(BJ)": 24.4, "ωB97M-V in C-PCM": 21.2}, {"member": "Zr(OH)₃–OZr(OH)₃", "ωB97M-V": -29.1, "PBE0-D3(BJ)": -16.2, "r²SCAN-D4": -32.3, "LC-ωPBE-D3(BJ)": -25.5, "ωB97M-V in C-PCM": -47.7}, {"member": "Hf(OH)₃–OHf(OH)₃", "ωB97M-V": -38.9, "PBE0-D3(BJ)": -23.5, "r²SCAN-D4": -39.3, "LC-ωPBE-D3(BJ)": -36.2, "ωB97M-V in C-PCM": -63.1}], "agreement": {"margin": 4.0, "all methods": {"on_each_member's_sign": {"agree": 6, "disagree": 0}, "on_each_pair's_order": {"agree": 13, "disagree": 1, "too_close_to_tell": 1}}, "PBE0-D3(BJ) against ωB97M-V": {"on_each_member's_sign": {"agree": 6, "disagree": 0}, "on_each_pair's_order": {"agree": 13, "disagree": 0, "too_close_to_tell": 2}, "mean_difference": 9.57, "mean_absolute_difference_as_percent_of_the_mean_size": 26.6, "mean_absolute_difference_in_changes_between_members_as_percent_of_their_mean_size": 17.3}, "r²SCAN-D4 against ωB97M-V": {"on_each_member's_sign": {"agree": 6, "disagree": 0}, "on_each_pair's_order": {"agree": 13, "disagree": 0, "too_close_to_tell": 2}, "mean_difference": -5.57, "mean_absolute_difference_as_percent_of_the_mean_size": 17.9, "mean_absolute_difference_in_changes_between_members_as_percent_of_their_mean_size": 14.8}, "LC-ωPBE-D3(BJ) against ωB97M-V": {"on_each_member's_sign": {"agree": 6, "disagree": 0}, "on_each_pair's_order": {"agree": 14, "disagree": 0, "too_close_to_tell": 1}, "mean_difference": 4.95, "mean_absolute_difference_as_percent_of_the_mean_size": 13.8, "mean_absolute_difference_in_changes_between_members_as_percent_of_their_mean_size": 4.5}, "ωB97M-V in C-PCM against ωB97M-V": {"on_each_member's_sign": {"agree": 6, "disagree": 0}, "on_each_pair's_order": {"agree": 14, "disagree": 0, "too_close_to_tell": 1}, "mean_difference": -4.35, "mean_absolute_difference_as_percent_of_the_mean_size": 30.5, "mean_absolute_difference_in_changes_between_members_as_percent_of_their_mean_size": 33.1}}}, {"quantity": "the free energy of the whole reaction with the neutral reagent, between separate molecules with no explicit water at 25 °C, in kJ/mol", "methods_and_checks": ["Each cluster is a free molecule, whose name gives the bond that breaks after a dash, or as atoms 1 and 2 of its SMILES, and one step's rate isn't a film's etch rate. The functionals' values are def2-TZVPD single points by PySCF 2.15.1, in SMD water unless another continuum is named, on B3LYP-D4's structures, which a learned potential proposed, and with B3LYP-D4's vibrations. Any CCSD(T) is Psi4 1.11's DLPNO, with MP2's correction to the basis limit and ωB97M-V's solvation. The separate reactants are the cluster alone, and the etchant with its waters, each at 1 mol/L but for water, which is pure.", "Against eight measured equilibria, ωB97M-V's net reactions are 28 kJ/mol (109%) too favourable for the four in which HF replaces a borate's OH, and 6 (47%) off on average for the rest.", "Against the NBS tables (Wagman et al., J. Phys. Chem. Ref. Data 11, Suppl. 2, 1982), ωB97M-V in SMD hydrates a lone HF 14 kJ/mol (43%) too weakly, and a water 4 kJ/mol (16%) too strongly, which by itself makes the side with HF too high."], "members": [{"member": "Si(OH)₃–OSi(OH)₃", "ωB97M-V": -34.1, "PBE0-D3(BJ)": -32.7, "r²SCAN-D4": -37.0, "LC-ωPBE-D3(BJ)": -31.2, "CCSD(T)": -33.4, "ωB97M-V in C-PCM": -30.8}, {"member": "Ge(OH)₃–OGe(OH)₃", "ωB97M-V": -29.3, "PBE0-D3(BJ)": -27.7, "r²SCAN-D4": -31.4, "LC-ωPBE-D3(BJ)": -28.6, "CCSD(T)": -25.0, "ωB97M-V in C-PCM": -22.6}, {"member": "Sn(OH)₃–OSn(OH)₃", "ωB97M-V": -36.4, "PBE0-D3(BJ)": -34.4, "r²SCAN-D4": -37.4, "LC-ωPBE-D3(BJ)": -36.9, "CCSD(T)": -28.8, "ωB97M-V in C-PCM": -29.8}, {"member": "Ti(OH)₃–OTi(OH)₃", "ωB97M-V": -37.7, "PBE0-D3(BJ)": -33.2, "r²SCAN-D4": -36.6, "LC-ωPBE-D3(BJ)": -39.4, "CCSD(T)": -19.1, "ωB97M-V in C-PCM": -35.1}, {"member": "Zr(OH)₃–OZr(OH)₃", "ωB97M-V": -51.7, "PBE0-D3(BJ)": -47.3, "r²SCAN-D4": -50.2, "LC-ωPBE-D3(BJ)": -54.2, "CCSD(T)": -39.8, "ωB97M-V in C-PCM": -50.4}, {"member": "Hf(OH)₃–OHf(OH)₃", "ωB97M-V": -49.7, "PBE0-D3(BJ)": -47.3, "r²SCAN-D4": -50.1, "LC-ωPBE-D3(BJ)": -52.9, "CCSD(T)": -40.8, "ωB97M-V in C-PCM": -46.7}], "agreement": {"margin": 4.0, "all methods": {"on_each_member's_sign": {"agree": 6, "disagree": 0}, "on_each_pair's_order": {"agree": 8, "disagree": 4, "too_close_to_tell": 3}}, "PBE0-D3(BJ) against ωB97M-V": {"on_each_member's_sign": {"agree": 6, "disagree": 0}, "on_each_pair's_order": {"agree": 11, "disagree": 0, "too_close_to_tell": 4}, "mean_difference": 2.72, "mean_absolute_difference_as_percent_of_the_mean_size": 6.8, "mean_absolute_difference_in_changes_between_members_as_percent_of_their_mean_size": 15.2}, "r²SCAN-D4 against ωB97M-V": {"on_each_member's_sign": {"agree": 6, "disagree": 0}, "on_each_pair's_order": {"agree": 11, "disagree": 0, "too_close_to_tell": 4}, "mean_difference": -0.633, "mean_absolute_difference_as_percent_of_the_mean_size": 3.8, "mean_absolute_difference_in_changes_between_members_as_percent_of_their_mean_size": 20.1}, "LC-ωPBE-D3(BJ) against ωB97M-V": {"on_each_member's_sign": {"agree": 6, "disagree": 0}, "on_each_pair's_order": {"agree": 10, "disagree": 0, "too_close_to_tell": 5}, "mean_difference": -0.717, "mean_absolute_difference_as_percent_of_the_mean_size": 4.8, "mean_absolute_difference_in_changes_between_members_as_percent_of_their_mean_size": 25.8}, "CCSD(T) against ωB97M-V": {"on_each_member's_sign": {"agree": 6, "disagree": 0}, "on_each_pair's_order": {"agree": 9, "disagree": 1, "too_close_to_tell": 5}, "mean_difference": 8.67, "mean_absolute_difference_as_percent_of_the_mean_size": 21.8, "mean_absolute_difference_in_changes_between_members_as_percent_of_their_mean_size": 71.0}, "ωB97M-V in C-PCM against ωB97M-V": {"on_each_member's_sign": {"agree": 6, "disagree": 0}, "on_each_pair's_order": {"agree": 11, "disagree": 0, "too_close_to_tell": 4}, "mean_difference": 3.92, "mean_absolute_difference_as_percent_of_the_mean_size": 9.8, "mean_absolute_difference_in_changes_between_members_as_percent_of_their_mean_size": 24.5}}}]}